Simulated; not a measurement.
{"formula": "AgBiO(AsO4)", "space_group": "C2/c", "property": "electric field gradients and quadrupole couplings", "method": {"name": "r²SCAN", "program": "dft", "known_error": "In our tests on 74 crystals, 83 quadrupole couplings of various elements lay typically 10% from the measured ones, and within 25% four times in five, though small ones can be far off."}, "notes": ["The gradients are for atoms at rest. Vzz is the tensor's principal value of largest size. A coupling is the size of eQVzz/h, for the isotope's tabulated quadrupole moment Q (Stone, IAEA, INDC(NDS)-0833, 2021, and for Bi arXiv:2503.19488). A site's number counts its element's sites in the structure's order. The gradients are calculated with harder PAW data than usual, which can change the gradients at elements other than Bi by about a tenth.", "Spin–orbit coupling is left out, which can move the gradients at and beside Bi. In our tests it moved some heavy elements' by next to nothing, and Bi's in Bi₂Se₃ by over half.", "The remaining notes are on the crystal's structure and ground state.", "r²SCAN puts Cu's and Ag's filled d levels too high, so such a compound's gap is typically 0.8 to 1.5 eV too narrow, and can close."], "caution": "Some of these results are doubtful; see the notes after them.", "values": {"sites": {"Ag": {"Vzz_1e21_V_per_m2": 10.8, "asymmetry": 0.88}, "Bi": {"Vzz_1e21_V_per_m2": -42.5, "asymmetry": 0.28, "Vzz_axis": "towards a neighbouring O", "isotope": "209Bi", "quadrupole_coupling_size_MHz": 433, "highest_NQR_line_MHz": 71.7}, "As": {"Vzz_1e21_V_per_m2": -1.47, "asymmetry": 0.55, "isotope": "75As", "quadrupole_coupling_size_MHz": 11.1, "highest_NQR_line_MHz": 5.8}, "O1": {"Vzz_1e21_V_per_m2": 16.7, "asymmetry": 0.59, "isotope": "17O", "quadrupole_coupling_size_MHz": 10.3, "highest_NQR_line_MHz": 2.93}, "O2": {"Vzz_1e21_V_per_m2": 13.1, "asymmetry": 0.34, "isotope": "17O", "quadrupole_coupling_size_MHz": 8.11, "highest_NQR_line_MHz": 2.38}, "O3": {"Vzz_1e21_V_per_m2": 12.4, "asymmetry": 0.31, "isotope": "17O", "quadrupole_coupling_size_MHz": 7.67, "highest_NQR_line_MHz": 2.26}}}, "structure": {"cell": {"a": 7.357, "b": 9.174, "c": 7.852, "beta": 115.47}, "sites": [["Ag", "4e", 0, 0.3295, 0.25], ["Bi", "4a", 0, 0, 0], ["As", "4e", 0, 0.6732, 0.25], ["O", "4e", 0, 0.0873, 0.25], ["O", "8f", 0.1078, 0.2223, 0.64], ["O", "8f", 0.1701, 0.4411, 0.9099]], "relaxed_in": "r²SCAN", "starting_structure": "a calculated one from the Alexandria database"}, "ground_state": {"method": "r²SCAN", "program": "dft", "energy_above_hull_meV_per_atom": 90, "magnetic_order": "none"}, "notes_on_the_results": {"notes": ["By Löwdin's projections, Bi's p orbital along the axis of Vzz holds 0.53 electrons, and the two across it 0.51 each on average. These counts move charge from anions to cations, so they compare only between sites with like neighbours, and to about 0.03 electron. In our tests an imbalance of under 0.2 electron followed the gradient poorly.", "At Ag, As, O1, O2 and O3, a coarser mesh of k-points may change the gradient by up to a quarter, or by 0.04 × 10²¹ V/m² where it is small.", "Where the asymmetry is near 1, Vzz's sign and axis say little."]}, "run_times": {"this_property": ["r²SCAN single point with electric field gradients, 2 runs (16 atoms, 800 eV cutoff): 37 s (384 k-points) and 69 s (864 k-points) on 16 vCPUs (AMD EPYC).", "r²SCAN single point (16 atoms, 384 k-points): 20 s on 16 vCPUs (AMD EPYC).", "Together these used 34 vCPU-minutes."]}}